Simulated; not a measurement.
{"formula": "Li4SBr2", "space_group": "P4_122", "property": "relaxed structure and formation energy", "method": {"name": "r²SCAN", "program": "dft", "known_error": "On compounds other than oxides and halides in our tests, it missed measured formation enthalpies by 0.06 eV per atom and volumes by 1.6% on average. Its competing phases and elements may have used any of our builds. Put on one zero, their energies agreed within 0.13 meV per atom in nine of ten, but about one magnetic run in fifty ended in another state."}, "notes": ["A learned potential took the relaxation's first steps, and DFT finished it. No distortion of lower symmetry was looked for, except any that an order of spins or orbitals brings, so the crystal may be unstable against one.", "The hull is built from a list of measured and predicted phases of these elements, in the same method. Most of those were relaxed by a learned potential and then loosely by DFT, which in a few left the potential's cell as it was.", "A label such as Li1 counts that element's sites, in the structure's order.", "The formation energy is relative to bcc Li, orthorhombic S₈ and solid Br₂.", "Our list of phases has no other structure of this formula, so none was compared.", "The gap in r²SCAN is typically 20 to 30% too narrow, by our tests."], "structure": {"cell": {"a": 7.573, "c": 10.623}, "sites": [["Li", "8d", 0.0331, 0.2228, 0.2791], ["Li", "8d", 0.2246, 0.4617, 0.4961], ["S", "4a", 0, 0.7486, 0], ["Br", "4b", 0.5, 0.743, 0], ["Br", "4c", 0.7535, 0.7535, 0.375]], "relaxed_in": "r²SCAN", "before_relaxation": {"source": "a calculated one from the Alexandria database", "space_group": "P4_122", "cell": {"a": 7.635, "c": 10.689}, "sites": [["Li", "8d", 0.0325, 0.2223, 0.2784], ["Li", "8d", 0.2245, 0.4612, 0.4964], ["S", "4a", 0, 0.7495, 0], ["Br", "4b", 0.5, 0.7431, 0], ["Br", "4c", 0.7531, 0.7531, 0.375]]}}, "values": {"formation_energy_eV_per_atom": -1.586, "energy_above_hull_meV_per_atom": 57, "cohesive_energy_eV_per_atom": 3.29, "band_gap_eV": 3.67, "gap_is_direct": true, "least_direct_gap_eV": 3.67, "density_g_per_cm3": 2.39, "volume_Å3_per_atom": 21.76, "magnetic_order": "none", "dimensions_of_bonding": 3, "is_polar": false, "nearest_neighbours_Å": {"Li–S": 2.33, "Li–Br": 2.6}, "neighbours": {"Li1": "2 S at 2.37 and 2.38 Å (105° apart) and 2 Br at 2.68 and 2.72 Å [LiS₂Br₂, with angles of 96, 105, 112 and 121°]", "Li2": "1 S at 2.33 Å and 3 Br (1 at 2.60, 1 at 2.61 and 1 at 2.64 Å) [LiSBr₃, with angles of 90 to 128°]", "S": "6 Li (2 at 2.33, 2 at 2.37 and 2 at 2.38 Å)", "Br1": "6 Li (2 at 2.60, 2 at 2.64 and 2 at 2.72 Å)", "Br2": "4 Li (2 at 2.61 and 2 at 2.68 Å)"}, "shortest_distances_of_other_pairs_Å": {"Li–Li": 2.88}, "lowest_mixture_of_other_formulas": [{"formula": "LiBr", "space_group": "P6_3mc", "share_of_atoms": 0.571, "formation_energy_eV_per_atom": -1.743, "structure_is_from": "the Materials Project"}, {"formula": "Li2S", "space_group": "Fm-3m", "share_of_atoms": 0.429, "formation_energy_eV_per_atom": -1.511, "structure_is_from": "the Materials Project"}], "energy_above_that_mixture_meV_per_atom": 57}, "notes_on_the_results": {"notes": ["Through its 2 S and 2 Br, Li1 shares edges with 3 Li, and corners with 12 Li (Li–S/Br–Li 92 to 174°). Through its 1 S and 3 Br, Li2 shares edges with 3 Li, and corners with 12 Li (Li–S/Br–Li 94 to 174°).", "The LiBr in the mixture lies 7 meV per atom below its usual form, which is in space group Fm-3m (COD 9008664).", "No moments survive from a start with parallel spins.", "The band gap is direct, at Γ."]}, "run_times": {"relaxation_and_ground_state": ["The learned potential PET-MAD, first guess at the structure, which DFT may not use (28 atoms): 8 s on 4 vCPUs (AMD EPYC).", "r²SCAN single point, 2 runs (28 atoms): 31 s (64 k-points) and 38 s (3×3×3 k-mesh, spin-polarised) on 4 vCPUs (Intel Xeon).", "r²SCAN relaxation (28 atoms, 3×3×3 k-mesh, 5 steps): 11 s on 16 vCPUs (Intel Xeon).", "r²SCAN single point with band energies (28 atoms, 3×3×3 k-mesh, bands at 29 k-points): 26 s on 16 vCPUs (Intel Xeon).", "r²SCAN single point with band energies (28 atoms, 3×3×3 k-mesh, bands at 3 k-points): 22 s on 4 vCPUs (Intel Xeon).", "Together these used 16 vCPU-minutes."]}}